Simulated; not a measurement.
{"formula": "Fr4CdNi3F12", "space_group": "R-3m", "property": "electric field gradients and quadrupole couplings", "method": {"name": "r²SCAN+U (U = 2.4 eV on Ni)", "program": "our DFT code", "known_error": "In our tests on 74 crystals, none a known magnet or with a U, 83 quadrupole couplings lay typically 10% from the measured ones, but small ones can be far off, and in four salts with nearly degenerate d orbitals Fe's Mössbauer splittings were mostly 1.6 to 3 times too large."}, "notes": ["The gradients are for atoms at rest. Vzz is the tensor's principal value of largest size. A coupling is the size of eQVzz/h, for the isotope's tabulated quadrupole moment Q (Stone, IAEA, INDC(NDS)-0833, 2021). A site's number counts its element's sites in the structure's order.", "We haven't compared a gradient at Fr1 and Fr2 with measurement, so the known error doesn't cover it.", "The gradients are those of the magnetic state, whose order, uneven filling of the orbitals or slight distortion can give a site a gradient or an asymmetry that the structure's symmetry forbids. Where it makes a site's atoms differ, the largest is given. An NQR line leaves out the hyperfine field of that order, which would split it.", "The values leave out spin–orbit coupling.", "The remaining notes are on the crystal's structure and ground state.", "Nearly all the compounds of Fr from which the hull is built are copies of like elements' compounds, so a missing competing phase is likelier than usual.", "In our tests on five chlorides and bromides, the gap in r²SCAN with a U was up to 1.5 eV too narrow. We have tested no fluoride, whose gap may be several eV too narrow.", "r²SCAN+U can choose the wrong magnetic order, or give one to a crystal that really has none."], "caution": "Some of these results are doubtful; see the notes after them.", "structure": {"cell": {"a": 6.308, "c": 30.119}, "sites": [["Fr", "6c", 0, 0, 0.13], ["Fr", "6c", 0, 0, 0.2856], ["Cd", "3a", 0, 0, 0], ["Ni", "3b", 0, 0, 0.5], ["Ni", "6c", 0, 0, 0.4096], ["F", "18h", 0.1382, 0.8618, 0.4559], ["F", "18h", 0.1589, 0.8411, 0.6254]], "relaxed_in": "r²SCAN+U (U = 2.4 eV on Ni)", "starting_structure": "a guess, made by putting other elements into another crystal's structure, with its cell estimated from like compounds, by learned potentials and a fit to DFT's volumes"}, "values": {"sites": {"Fr1": {"Vzz_1e21_V_per_m2": 8.96, "asymmetry": 0.0}, "Fr2": {"Vzz_1e21_V_per_m2": 1.67, "asymmetry": 0.0}, "Cd": {"Vzz_1e21_V_per_m2": 2.67, "asymmetry": 0.0}, "Ni1": {"Vzz_1e21_V_per_m2": -0.157, "asymmetry": 0.0, "Vzz_axis": "along c", "isotope": "61Ni", "quadrupole_coupling_size_MHz": 0.614, "highest_NQR_line_MHz": 0.307}, "Ni2": {"Vzz_1e21_V_per_m2": -0.057, "asymmetry": 0.0, "Vzz_axis": "along c", "isotope": "61Ni", "quadrupole_coupling_size_MHz": 0.222, "highest_NQR_line_MHz": 0.111}, "F1": {"Vzz_1e21_V_per_m2": -6.03, "asymmetry": 0.22}, "F2": {"Vzz_1e21_V_per_m2": 10.7, "asymmetry": 0.02}}}, "ground_state": {"method": "r²SCAN+U", "program": "our DFT code", "energy_above_hull_meV_per_atom": 0, "magnetic_order": "antiferromagnetic"}, "notes_on_the_results": {"notes": ["By Löwdin's projections, Ni1's d orbitals hold 8.21 electrons, and dxy + dx²−y² − (dxz + dyz)/2 − dz² is +0.09, with z along the axis of Vzz; Ni2's d orbitals hold 8.19 electrons, and dxy + dx²−y² − (dxz + dyz)/2 − dz² is +0.01, with z along the axis of Vzz. These counts move charge from anions to cations, so they compare only between sites with like neighbours, and to about 0.03 electron. A positive imbalance makes Vzz more positive, but uneven p orbitals, which aren't counted, often outweigh it.", "The gradient at Ni1 and Ni2 is less sure than the known error says. In our repeats of gradients over 0.3 × 10²¹ V/m² that passed our other checks, our DFT code's and VASP's sizes differed by over a quarter at 17 of 48 sites of Ni and 12 of 44 of Ir, against 4% of all others."]}, "run_times": {"this_property": ["Our DFT code, r²SCAN+U single point with electric field gradients (40 atoms, 100 k-points, spin-polarised): 3.5 min on 16 vCPUs (Intel Xeon).", "Our DFT code, r²SCAN+U single point (40 atoms, 100 k-points, spin-polarised): 5.5 min on 16 vCPUs (Intel Xeon).", "Together these used 2.4 vCPU-hours."]}}